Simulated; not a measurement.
{"formula": "HfMn2Ge2", "space_group": "I4/mmm", "property": "electric field gradients and quadrupole couplings", "method": {"name": "r²SCAN", "program": "dft", "known_error": "In our tests on 74 crystals, none a known magnet or with a U, 83 quadrupole couplings lay typically 10% from the measured ones, but small ones can be far off, and in four salts with nearly degenerate d orbitals Fe's Mössbauer splittings were mostly 1.6 to 3 times too large."}, "notes": ["The gradients are for atoms at rest. Vzz is the tensor's principal value of largest size. A coupling is the size of eQVzz/h, for the isotope's tabulated quadrupole moment Q (Stone, IAEA, INDC(NDS)-0833, 2021).", "Spin–orbit coupling is left out, which can move the gradients at and beside Hf. In our tests it moved some heavy elements' by next to nothing, and Bi's in Bi₂Se₃ by over half.", "The gradients are those of the magnetic state, whose order, uneven filling of the orbitals or slight distortion can give a site a gradient or an asymmetry that the structure's symmetry forbids. Where it makes a site's atoms differ, the largest is given. An NQR line leaves out the hyperfine field of that order, which would split it.", "The remaining notes are on the crystal's structure and ground state.", "r²SCAN can give a metal moments that are too large, or that the real one lacks, and can choose the wrong order."], "caution": "Some of these results are doubtful; see the notes after them.", "structure": {"cell": {"a": 3.753, "c": 10.94}, "sites": [["Hf", "2a", 0, 0, 0], ["Mn", "4d", 0, 0.5, 0.25], ["Ge", "4e", 0, 0, 0.3901]], "relaxed_in": "r²SCAN", "starting_structure": "a calculated one from the Open Quantum Materials Database"}, "values": {"sites": {"Hf": {"Vzz_1e21_V_per_m2": -5.88, "asymmetry": 0.0, "isotope": "177Hf", "quadrupole_coupling_size_MHz": 479, "highest_NQR_line_MHz": 103}, "Mn": {"Vzz_1e21_V_per_m2": 3.44, "asymmetry": 0.0, "Vzz_axis": "along c", "isotope": "55Mn", "quadrupole_coupling_size_MHz": 27.5, "highest_NQR_line_MHz": 8.24}, "Ge": {"Vzz_1e21_V_per_m2": 3.96, "asymmetry": 0.0, "isotope": "73Ge", "quadrupole_coupling_size_MHz": 18.8, "highest_NQR_line_MHz": 3.13}}}, "ground_state": {"method": "r²SCAN", "program": "dft", "energy_above_hull_meV_per_atom": 110, "magnetic_order": "ferromagnetic"}, "notes_on_the_results": {"notes": ["By Löwdin's projections, Mn's d orbitals hold 5.88 electrons, and dxy + dx²−y² − (dxz + dyz)/2 − dz² is +0.11, with z along the axis of Vzz. These counts move charge from anions to cations, so they compare only between sites with like neighbours, and to about 0.03 electron. A positive imbalance makes Vzz more positive, but uneven p orbitals, which aren't counted, often outweigh it.", "At Hf and Ge, a coarser mesh of k-points may change the gradient by up to a quarter, or by 0.04 × 10²¹ V/m² where it is small."]}, "run_times": {"this_property": ["r²SCAN single point with electric field gradients (5 atoms, 6,561 k-points, spin-polarised): 63 s on 16 vCPUs (Intel Xeon).", "r²SCAN single point with electric field gradients (5 atoms, 2,304 k-points, spin-polarised): 99 s on 4 vCPUs (Intel Xeon).", "r²SCAN single point (5 atoms, 1,600 k-points, spin-polarised): 74 s on 4 vCPUs (Intel Xeon).", "Together these used 28 vCPU-minutes."]}}